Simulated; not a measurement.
{"formula": "BiAlO3", "space_group": "R3m", "property": "point defect", "of": {"defect": "Al vacancy"}, "method": {"name": "r²SCAN supercell at one k-point, searched from several starting structures in PBEsol, corrected for its size, and set against HSE06's band edges", "program": "VASP 6.6.1, with our DFT code for the band edges and the permittivity, and pydefect 0.10.1 for the correction"}, "notes": ["Charges from +3 to −3 were calculated, in a supercell of 80 atoms whose images lie 10.7 Å apart. There, at one mean-value k-point, away from Γ, VASP relaxed 44 defect structures with PBEsol, and then, with r²SCAN, the best at each charge that the defect held. A relaxation stops, often at its first step in the second functional, once it is predicted to gain under 4 meV more in the first or 8 meV in the second, and that gain is counted. One that runs out of steps may have up to 50 meV left. The size correction (after Kumagai and Oba) uses a static permittivity of 17 to 46 by axis.", "The band edges are HSE06's, by our DFT code, 4.0 eV apart. Aligned by the mean electrostatic potential, HSE06's valence-band top lies 0.79 eV below r²SCAN's, and its conduction-band bottom 0.09 eV above r²SCAN's, whose gap is 3.16 eV with the supercell's settings. These values leave out spin–orbit coupling, which narrows the ground state's gap by 0.35 eV. Unless it is said below, a deep level stays put while those edges move, so its depth changes by that edge's shift.", "At a charge of −1 or above, the vacancy's holes can bond the anions around it in many ways. So further starting structures brought those anions together, or moved one towards the empty site. The most promising new structures, if any, were also relaxed in r²SCAN, and count where it finds them clearly lower. A still lower one isn't ruled out.", "Only the nearest neighbours are listed, so longer bonds may be left out.", "The remaining notes are on the crystal's structure and ground state.", "A measured crystal that otherwise matches it is reported with a distortion to a lower symmetry, which the calculated one lacks.", "The measured crystal that matches it was made under high pressure, and may be only metastable at normal pressure.", "With spin–orbit coupling a gap in r²SCAN is usually too narrow, so it needn't be nearer the real one than the gap without."], "caution": "Some of these results are doubtful; see the notes after them.", "values": {"stable_charges": null, "transition_levels": null, "formation_energy_with_fermi_level_at_valence_band_top_eV": null, "formation_energy_with_fermi_level_in_mid_gap_eV": null}, "structure": {"cell": {"a": 5.375, "c": 6.728}, "sites": [["Bi", "3a", 0, 0, 0], ["Al", "3a", 0, 0, 0.4416], ["O", "9b", 0.161, 0.839, 0.2483]], "relaxed_in": "r²SCAN", "starting_structure": "a calculated one from the Open Quantum Materials Database"}, "ground_state": {"method": "r²SCAN", "program": "our DFT code", "energy_above_hull_meV_per_atom": 57, "magnetic_order": "none"}, "notes_on_the_results": {"notes": ["The defect's levels aren't settled, since the perfect crystal itself gains by the distortion that the defect sets off.", "What follows is what came out all the same, and none of it is settled. Started from the distortion around one of the defect's states, the perfect supercell falls by 1.20 eV in PBEsol, and each state's energy may hold a gain of that kind. As the Fermi level rises through the gap, the defect's charge goes from +3 to −3. (+3/−3) isn't settled: at a charge of 0, its hole might trap itself in so polar a crystal, and no distortion that would trap it was calculated. The charge of +3 may not be stable at all, since the state at a charge of 0 may lie lower.", "At a charge of −3, its 6 nearest O (at first 1.86 to 1.98 Å away) move about 0.15 Å outwards. At a charge of +3, one O atom nearby moves 1.7 Å, and then has 2 O at 1.47 Å.", "At a charge of −1 it can rearrange, but the best such structure that was found misses being stable by 0.01 eV where it comes nearest: one O atom nearby moves 1.5 Å, and then has 1 O at 1.47 Å.", "Formation energy, not settled: 0.98 eV with the Fermi level in mid-gap (1.25 eV at the valence-band top and −5.09 eV at the conduction-band bottom), under the conditions of growth that favour the defect most, with a chemical potential, counted from the element at 0 K, of −6.73 eV for Al, in equilibrium with O₂ gas at 1000 K and 1 bar, solid Bi₂O₃ from the Materials Project and solid Bi₂Al₄O₉ from the Materials Project. Under the conditions that favour it least, it costs 1.56 eV more. Where the energy is below zero, the defect would form until it had moved the Fermi level. These energies put the crystal 57 meV per atom above its competing phases of other formulas, so it is taken as level with them, which narrows the chemical potentials' range or fixes them.", "At a charge of −2 the defect can capture an electron from the conduction-band bottom, which frees 3.24 eV. Its luminescence isn't settled, since its levels aren't, so these numbers are only for information. The atoms then move, by 4.5 amu^½ Å in mass-weighted distance, and give 1.20 eV to phonons, so the emission peaks at 2.04 eV. Of that relaxation, 0.41 eV is the correction for the cell's size, mostly for the ions' polarisation beyond it. The motion and its forces are only those within the cell. By the forces that set off that motion, the phonons' mean energy is 53 meV, and so the Huang–Rhys factor is 23. That makes the band 0.60 eV wide at half its height in the cold, and 0.68 eV at 300 K. The two states' parabolas cross 0.86 eV up, which is the classical barrier to capture without light. Any error in HSE06's gap passes into these energies. This capture is at the level (−2/−3), 0.80 eV above the valence-band top and 3.24 eV below the conduction-band bottom. That isn't among the levels above, since the state at a charge of −2 misses being stable by 0.16 eV where it comes nearest. In that state the hole traps itself. It is shared by two O, which close from 2.60 to 2.32 Å and hold 45% and 34% of its orbital.", "These further numbers aren't settled. States at a charge of +1 and 0 aren't counted, since this method can't put a further, loosely held hole on the same footing as the trapped first one. If they are counted, then by r²SCAN's own states, at +3, +2, +1, 0, −1 and −3, without the trapped one, (+3/+1) lies 0.72 eV above the valence-band top, (+1/−3) lies 1.09 eV above the valence-band top and the metastable (0/−1) lies 1.31 eV above the valence-band top.", "The remaining notes are on the crystal's structure and ground state.", "The crystal's relaxation began in space group Cm with 5 atoms in the primitive cell, and ended within 0.03 Å of the higher symmetry of space group R3m.", "Another structure of this formula, one built by analogy with a form of BiGaO₃, in space group Pcca, lies 10 meV per atom below the crystal.", "Without spin–orbit coupling, a wide gap in r²SCAN of an oxide of Bi is typically within about 10% of the measured edge of absorption."], "on_the_method": {"known_error": "This sort of defect wasn't checked systematically, but donors' levels deeper than 0.1 eV were 0.4 eV from measured ones on average, and anion vacancies' 0.6 eV; formation energies were 0.5 eV off for Schottky and Frenkel pairs, nearly all in halides, and a like calculation of neutral oxygen vacancies was 0.8 eV off."}}, "run_times": {"this_property": ["Our DFT code, r²SCAN single point, 2 runs (5 atoms): 4 s (144 k-points) and 9 s (700 k-points) on 4 vCPUs (AMD EPYC).", "Our DFT code, HSE06 single point with band energies (5 atoms, 108 k-points, bands at 4 k-points): 19 s on 16 vCPUs (AMD EPYC).", "Our DFT code, r²SCAN single point with band energies (5 atoms, 405 k-points, bands at 4 k-points): 8 s on 4 vCPUs (AMD EPYC).", "Our DFT code, r²SCAN DFPT Γ-point phonons, permittivity and Born charges with their ground state (5 atoms, 144 k-points, further k-points of its own for the field's response): 16 s on 16 vCPUs (AMD EPYC).", "pydefect, finite-size charge corrections, 56 runs: 2 to 6 s each on 4 vCPUs (AMD EPYC), summing to 2.2 min.", "Its runs, timed or not, include those on the perfect crystal, and any on an element, but not those behind its hull of competing phases."]}}